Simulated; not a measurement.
{"formula": "Nb3WMn8", "space_group": "P3m1", "property": "altermagnetism and spin splitting", "method": {"name": "r²SCAN", "program": "dft", "known_error": "Its classing of a given order agreed with a second analysis for all 137 antiferromagnets in our tests, so it is as sure as the calculated order and structure."}, "notes": ["The values leave out spin–orbit coupling.", "The remaining notes are on the crystal's structure and ground state.", "A non-collinear magnetic order, of which none was calculated, may be lower.", "r²SCAN can give a metal moments that are too large, or that the real one lacks, and can choose the wrong order."], "caution": "The crystal's structure or ground state is in some doubt; see the notes after the results.", "structure": {"cell": {"a": 4.987, "c": 8.001}, "sites": [["Nb", "1a", 0, 0, 0], ["Nb", "1a", 0, 0, 0.3666], ["Nb", "1b", "1/3", "2/3", 0.5094], ["W", "1b", "1/3", "2/3", 0.8677], ["Mn", "1c", "2/3", "1/3", 0.4357], ["Mn", "1c", "2/3", "1/3", 0.9355], ["Mn", "3d", 0.4942, 0.5058, 0.1842], ["Mn", "3d", 0.8387, 0.1613, 0.6878]], "relaxed_in": "r²SCAN", "starting_structure": "a calculated one from the Alexandria database"}, "values": {"is_altermagnet": false, "largest_spin_moment_within_a_sphere_μB": 2.95}, "ground_state": {"method": "r²SCAN", "program": "dft", "energy_above_hull_meV_per_atom": 31, "magnetic_order": "antiferromagnetic"}, "notes_on_the_results": {"notes": ["In the calculated order, spins are opposed in 2/3 of the Mn3–Mn3 pairs at 2.41 Å and in 2/3 of the Mn4–Mn4 pairs at 2.41 Å. An element's sites are numbered as they come in the structure. The real crystal's pattern can be another.", "It isn't an altermagnet, since a translation takes one spin's atoms to the other's, which makes the two spins' bands the same at every k-point. None of the orders that were searched is one.", "The remaining notes are on the crystal's structure and ground state.", "In its magnetic order, a distortion strains the crystal by up to 1.2% and shifts atoms by up to 0.08 Å, which is averaged out in the structure that is given."]}}